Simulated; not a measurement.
{"series": "A molecule breaks one of a surface atom's bonds (the etchant: HF; the proton's relay: H₂O; the surface: α-cristobalite SiO₂(101) with 4.9 single silanols per nm²; the site: 1; the bond: to *O (a back bond); the atom's bonds to the solid: 3)", "what_changes": "the atom's end groups", "about": "These values are gathered from the members' own records, and the series may have further members that aren't given here. A pair of members is compared in the methods that have both. The methods disagree on it if two put it in opposite orders, each by more than any stated margin, and it's otherwise too close to tell if one is within that margin. Signs are counted likewise. A percentage is null where the mean size is within the margin. Agreement between methods doesn't show that they're right.", "quantities": [{"quantity": "the barrier from the lowest earlier minimum on the surface to the saddle, in eV", "methods_and_checks": ["Plane-wave PAW DFT on slabs in VASP 6.6.1, with no zero-point terms. A learned potential proposed the structures, r²SCAN+rVV10 converged them, and any other method is a single point on those. Where 17 saddles from the same search were set against experiments, mostly for small molecules on silicon and metals, r²SCAN+rVV10's energy from the gas was off by 0.38 eV on average (70% of their mean size), and too low in 16. Against seven measured activation energies of eliminations from silanes, halodisilanes and germanes in the gas, r²SCAN+rVV10 with zero-point terms was off by 0.18 eV on average (8%), and missed our mark on the changes between like reactions (0.28 eV off, or about 100% of their mean size). On those molecules ωB97M-V (7%) and CCSD(T) (5%) met our marks. The highest step of one atom's removal didn't predict the measured activation energies of eight whole etches of Si and SiO₂, and missed our mark. Three of those, all by halogens or their atoms, had a stage for which no path to a stable product was found, and the other five were off by 0.8 eV on average (about 80%). These checks, and any counts of repeated searches, are from calculations in our DFT code, another code. The quickest 26 of 28 steps that were searched afresh in both codes had the same sort of outcome, though in one a search found only a part of the path. Their r²SCAN+rVV10 barriers and other energies differed by a mean 0.018 eV (under 2%), and by at most 0.05 eV but for two reaction energies (0.13 and 0.28 eV), whose searches probably found different products. The other 2 weren't compared. RPBE has no dispersion term, so can put a state that dispersion binds, as it does a large adsorbed molecule, far too high. The methods' agreement is therefore also counted without it. A value “on a cluster” is a hybrid's on the slab, corrected to the named method on a cluster that is cut from it, and so isn't independent of that hybrid's."], "members": [{"member": "(CF₃)", "note": "Its own record lists a doubt. Its saddle is very loose, or another motion's.", "r²SCAN+rVV10": 1.52, "CCSD(T) on a cluster": 1.57, "HSE06-D3(BJ)": 1.68, "rev-vdW-DF2": 1.69, "RPBE": 1.98, "ωB97M-V on a cluster": 1.57}, {"member": "(CH₃)", "r²SCAN+rVV10": 1.61, "CCSD(T) on a cluster": 1.61, "HSE06-D3(BJ)": 1.7, "rev-vdW-DF2": 1.68, "RPBE": 1.95, "ωB97M-V on a cluster": 1.57}, {"member": "(NH₂)", "note": "Its own record lists a doubt. In its adsorbed complex a proton is shared or has passed to a base.", "r²SCAN+rVV10": 1.34, "CCSD(T) on a cluster": 1.4, "HSE06-D3(BJ)": 1.45, "rev-vdW-DF2": 1.4, "RPBE": 1.66, "ωB97M-V on a cluster": 1.34}, {"member": "(OCH₃)", "r²SCAN+rVV10": 1.07, "CCSD(T) on a cluster": 1.29, "HSE06-D3(BJ)": 1.27, "rev-vdW-DF2": 1.18, "RPBE": 1.55, "ωB97M-V on a cluster": 1.2}, {"member": "(SH)", "r²SCAN+rVV10": 1.47, "CCSD(T) on a cluster": 1.51, "HSE06-D3(BJ)": 1.51, "rev-vdW-DF2": 1.54, "RPBE": 1.66, "ωB97M-V on a cluster": 1.41}, {"member": "Br", "r²SCAN+rVV10": 1.44, "CCSD(T) on a cluster": 1.61, "HSE06-D3(BJ)": 1.54, "rev-vdW-DF2": 1.5, "RPBE": 1.79, "ωB97M-V on a cluster": 1.49}, {"member": "Cl", "note": "Its own record lists a doubt.", "r²SCAN+rVV10": 1.54, "CCSD(T) on a cluster": 1.74, "HSE06-D3(BJ)": 1.72, "rev-vdW-DF2": 1.58, "RPBE": 1.98, "ωB97M-V on a cluster": 1.6}, {"member": "H", "r²SCAN+rVV10": 1.12, "CCSD(T) on a cluster": 1.33, "HSE06-D3(BJ)": 1.25, "rev-vdW-DF2": 1.13, "RPBE": 1.37, "ωB97M-V on a cluster": 1.22}], "agreement": {"margin": 0.03, "all methods but CCSD(T) on a cluster and RPBE and ωB97M-V on a cluster": {"on_each_member's_sign": {"agree": 8, "disagree": 0}, "on_each_pair's_order": {"agree": 23, "disagree": 2, "too_close_to_tell": 3}}, "all methods": {"on_each_member's_sign": {"agree": 8, "disagree": 0}, "on_each_pair's_order": {"agree": 20, "disagree": 5, "too_close_to_tell": 3}}, "HSE06-D3(BJ) against r²SCAN+rVV10": {"on_each_member's_sign": {"agree": 8, "disagree": 0}, "on_each_pair's_order": {"agree": 23, "disagree": 0, "too_close_to_tell": 5}, "mean_difference": 0.126, "mean_absolute_difference_as_percent_of_the_mean_size": 9.1, "mean_absolute_difference_in_changes_between_members_as_percent_of_their_mean_size": 27.4}, "rev-vdW-DF2 against r²SCAN+rVV10": {"on_each_member's_sign": {"agree": 8, "disagree": 0}, "on_each_pair's_order": {"agree": 24, "disagree": 1, "too_close_to_tell": 3}, "mean_difference": 0.0737, "mean_absolute_difference_as_percent_of_the_mean_size": 5.3, "mean_absolute_difference_in_changes_between_members_as_percent_of_their_mean_size": 23.4}, "CCSD(T) on a cluster against r²SCAN+rVV10": {"on_each_member's_sign": {"agree": 8, "disagree": 0}, "on_each_pair's_order": {"agree": 23, "disagree": 2, "too_close_to_tell": 3}, "mean_difference": 0.119, "mean_absolute_difference_as_percent_of_the_mean_size": 8.6, "mean_absolute_difference_in_changes_between_members_as_percent_of_their_mean_size": 45.7}, "RPBE against r²SCAN+rVV10": {"on_each_member's_sign": {"agree": 8, "disagree": 0}, "on_each_pair's_order": {"agree": 22, "disagree": 1, "too_close_to_tell": 5}, "mean_difference": 0.354, "mean_absolute_difference_as_percent_of_the_mean_size": 25.5, "mean_absolute_difference_in_changes_between_members_as_percent_of_their_mean_size": 53.5}, "ωB97M-V on a cluster against r²SCAN+rVV10": {"on_each_member's_sign": {"agree": 8, "disagree": 0}, "on_each_pair's_order": {"agree": 23, "disagree": 0, "too_close_to_tell": 5}, "mean_difference": 0.0362, "mean_absolute_difference_as_percent_of_the_mean_size": 4.4, "mean_absolute_difference_in_changes_between_members_as_percent_of_their_mean_size": 34.3}}}, {"quantity": "the largest rise on the whole way from the reactants to the products, any desorption included, in eV", "methods_and_checks": ["Plane-wave PAW DFT on slabs in VASP 6.6.1, with no zero-point terms. A learned potential proposed the structures, r²SCAN+rVV10 converged them, and any other method is a single point on those. Where 17 saddles from the same search were set against experiments, mostly for small molecules on silicon and metals, r²SCAN+rVV10's energy from the gas was off by 0.38 eV on average (70% of their mean size), and too low in 16. Against seven measured activation energies of eliminations from silanes, halodisilanes and germanes in the gas, r²SCAN+rVV10 with zero-point terms was off by 0.18 eV on average (8%), and missed our mark on the changes between like reactions (0.28 eV off, or about 100% of their mean size). On those molecules ωB97M-V (7%) and CCSD(T) (5%) met our marks. The highest step of one atom's removal didn't predict the measured activation energies of eight whole etches of Si and SiO₂, and missed our mark. Three of those, all by halogens or their atoms, had a stage for which no path to a stable product was found, and the other five were off by 0.8 eV on average (about 80%). These checks, and any counts of repeated searches, are from calculations in our DFT code, another code. The quickest 26 of 28 steps that were searched afresh in both codes had the same sort of outcome, though in one a search found only a part of the path. Their r²SCAN+rVV10 barriers and other energies differed by a mean 0.018 eV (under 2%), and by at most 0.05 eV but for two reaction energies (0.13 and 0.28 eV), whose searches probably found different products. The other 2 weren't compared. RPBE has no dispersion term, so can put a state that dispersion binds, as it does a large adsorbed molecule, far too high. The methods' agreement is therefore also counted without it. A value “on a cluster” is a hybrid's on the slab, corrected to the named method on a cluster that is cut from it, and so isn't independent of that hybrid's."], "members": [{"member": "(CF₃)", "note": "Its own record lists a doubt. It includes the relay's own desorption. In r²SCAN+rVV10 its surface after the step lies 1.27 eV above the lowest product found, so a better way to the gas may need up to that much less.", "r²SCAN+rVV10": 2.19, "CCSD(T) on a cluster": 2.18, "HSE06-D3(BJ)": 2.28, "rev-vdW-DF2": 2.3, "RPBE": 2.3, "ωB97M-V on a cluster": 2.21}, {"member": "(CH₃)", "note": "It includes the relay's own desorption. In r²SCAN+rVV10 its surface after the step lies 1.01 eV above the lowest product found, so a better way to the gas may need up to that much less.", "r²SCAN+rVV10": 1.95, "CCSD(T) on a cluster": 1.89, "HSE06-D3(BJ)": 1.98, "rev-vdW-DF2": 2.02, "RPBE": 2.01, "ωB97M-V on a cluster": 1.92}, {"member": "(NH₂)", "note": "Its own record lists a doubt. In its adsorbed complex a proton is shared or has passed to a base. It includes the relay's own desorption. In r²SCAN+rVV10 its surface after the step lies 0.73 eV above the lowest product found, so a better way to the gas may need up to that much less.", "r²SCAN+rVV10": 1.81, "CCSD(T) on a cluster": 1.74, "HSE06-D3(BJ)": 1.85, "rev-vdW-DF2": 1.87, "RPBE": 1.86, "ωB97M-V on a cluster": 1.77}, {"member": "(OCH₃)", "note": "It includes the relay's own desorption. In r²SCAN+rVV10 its surface after the step lies 0.74 eV above the lowest product found, so a better way to the gas may need up to that much less.", "r²SCAN+rVV10": 1.65, "CCSD(T) on a cluster": 1.66, "HSE06-D3(BJ)": 1.77, "rev-vdW-DF2": 1.74, "RPBE": 1.73, "ωB97M-V on a cluster": 1.66}, {"member": "(SH)", "note": "It includes the relay's own desorption. In r²SCAN+rVV10 its surface after the step lies 0.90 eV above the lowest product found, so a better way to the gas may need up to that much less.", "r²SCAN+rVV10": 1.82, "CCSD(T) on a cluster": 1.73, "HSE06-D3(BJ)": 1.83, "rev-vdW-DF2": 1.89, "RPBE": 1.81, "ωB97M-V on a cluster": 1.75}, {"member": "Br", "note": "It includes the relay's own desorption. In r²SCAN+rVV10 its surface after the step lies 1.03 eV above the lowest product found, so a better way to the gas may need up to that much less.", "r²SCAN+rVV10": 1.98, "CCSD(T) on a cluster": 1.92, "HSE06-D3(BJ)": 2.02, "rev-vdW-DF2": 2.03, "RPBE": 2.03, "ωB97M-V on a cluster": 1.95}, {"member": "Cl", "note": "Its own record lists a doubt. It includes the relay's own desorption. In r²SCAN+rVV10 its surface after the step lies 0.64 eV above the lowest product found, so a better way to the gas may need up to that much less.", "r²SCAN+rVV10": 1.59, "CCSD(T) on a cluster": 1.74, "HSE06-D3(BJ)": 1.72, "rev-vdW-DF2": 1.62, "RPBE": 1.98, "ωB97M-V on a cluster": 1.6}, {"member": "H", "note": "It includes the relay's own desorption. In r²SCAN+rVV10 its surface after the step lies 0.49 eV above the lowest product found, so a better way to the gas may need up to that much less.", "r²SCAN+rVV10": 1.34, "CCSD(T) on a cluster": 1.33, "HSE06-D3(BJ)": 1.38, "rev-vdW-DF2": 1.41, "RPBE": 1.37, "ωB97M-V on a cluster": 1.29}], "agreement": {"margin": 0.03, "all methods but CCSD(T) on a cluster and RPBE and ωB97M-V on a cluster": {"on_each_member's_sign": {"agree": 8, "disagree": 0}, "on_each_pair's_order": {"agree": 26, "disagree": 0, "too_close_to_tell": 2}}, "all methods": {"on_each_member's_sign": {"agree": 8, "disagree": 0}, "on_each_pair's_order": {"agree": 22, "disagree": 3, "too_close_to_tell": 3}}, "HSE06-D3(BJ) against r²SCAN+rVV10": {"on_each_member's_sign": {"agree": 8, "disagree": 0}, "on_each_pair's_order": {"agree": 26, "disagree": 0, "too_close_to_tell": 2}, "mean_difference": 0.0625, "mean_absolute_difference_as_percent_of_the_mean_size": 3.5, "mean_absolute_difference_in_changes_between_members_as_percent_of_their_mean_size": 16.3}, "rev-vdW-DF2 against r²SCAN+rVV10": {"on_each_member's_sign": {"agree": 8, "disagree": 0}, "on_each_pair's_order": {"agree": 26, "disagree": 0, "too_close_to_tell": 2}, "mean_difference": 0.0687, "mean_absolute_difference_as_percent_of_the_mean_size": 3.8, "mean_absolute_difference_in_changes_between_members_as_percent_of_their_mean_size": 9.0}, "CCSD(T) on a cluster against r²SCAN+rVV10": {"on_each_member's_sign": {"agree": 8, "disagree": 0}, "on_each_pair's_order": {"agree": 23, "disagree": 1, "too_close_to_tell": 4}, "mean_difference": -0.0175, "mean_absolute_difference_as_percent_of_the_mean_size": 3.2, "mean_absolute_difference_in_changes_between_members_as_percent_of_their_mean_size": 25.9}, "RPBE against r²SCAN+rVV10": {"on_each_member's_sign": {"agree": 8, "disagree": 0}, "on_each_pair's_order": {"agree": 22, "disagree": 3, "too_close_to_tell": 3}, "mean_difference": 0.095, "mean_absolute_difference_as_percent_of_the_mean_size": 5.4, "mean_absolute_difference_in_changes_between_members_as_percent_of_their_mean_size": 37.5}, "ωB97M-V on a cluster against r²SCAN+rVV10": {"on_each_member's_sign": {"agree": 8, "disagree": 0}, "on_each_pair's_order": {"agree": 26, "disagree": 0, "too_close_to_tell": 2}, "mean_difference": -0.0225, "mean_absolute_difference_as_percent_of_the_mean_size": 1.8, "mean_absolute_difference_in_changes_between_members_as_percent_of_their_mean_size": 12.3}}}, {"quantity": "the saddle's energy from the gas, in eV", "methods_and_checks": ["Plane-wave PAW DFT on slabs in VASP 6.6.1, with no zero-point terms. A learned potential proposed the structures, r²SCAN+rVV10 converged them, and any other method is a single point on those. Where 17 saddles from the same search were set against experiments, mostly for small molecules on silicon and metals, r²SCAN+rVV10's energy from the gas was off by 0.38 eV on average (70% of their mean size), and too low in 16. Against seven measured activation energies of eliminations from silanes, halodisilanes and germanes in the gas, r²SCAN+rVV10 with zero-point terms was off by 0.18 eV on average (8%), and missed our mark on the changes between like reactions (0.28 eV off, or about 100% of their mean size). On those molecules ωB97M-V (7%) and CCSD(T) (5%) met our marks. The highest step of one atom's removal didn't predict the measured activation energies of eight whole etches of Si and SiO₂, and missed our mark. Three of those, all by halogens or their atoms, had a stage for which no path to a stable product was found, and the other five were off by 0.8 eV on average (about 80%). These checks, and any counts of repeated searches, are from calculations in our DFT code, another code. The quickest 26 of 28 steps that were searched afresh in both codes had the same sort of outcome, though in one a search found only a part of the path. Their r²SCAN+rVV10 barriers and other energies differed by a mean 0.018 eV (under 2%), and by at most 0.05 eV but for two reaction energies (0.13 and 0.28 eV), whose searches probably found different products. The other 2 weren't compared. RPBE has no dispersion term, so can put a state that dispersion binds, as it does a large adsorbed molecule, far too high. The methods' agreement is therefore also counted without it. A value “on a cluster” is a hybrid's on the slab, corrected to the named method on a cluster that is cut from it, and so isn't independent of that hybrid's."], "members": [{"member": "(CF₃)", "note": "Its own record lists a doubt. Its saddle is very loose, or another motion's.", "r²SCAN+rVV10": 0.12, "CCSD(T) on a cluster": 0.39, "HSE06-D3(BJ)": 0.36, "rev-vdW-DF2": 0.37, "RPBE": 1.18, "ωB97M-V on a cluster": 0.32}, {"member": "(CH₃)", "r²SCAN+rVV10": 0.19, "CCSD(T) on a cluster": 0.42, "HSE06-D3(BJ)": 0.37, "rev-vdW-DF2": 0.36, "RPBE": 1.19, "ωB97M-V on a cluster": 0.31}, {"member": "(NH₂)", "note": "Its own record lists a doubt. In its adsorbed complex a proton is shared or has passed to a base.", "r²SCAN+rVV10": -0.31, "CCSD(T) on a cluster": 0.0, "HSE06-D3(BJ)": -0.1, "rev-vdW-DF2": -0.13, "RPBE": 0.68, "ωB97M-V on a cluster": -0.13}, {"member": "(OCH₃)", "r²SCAN+rVV10": -0.35, "CCSD(T) on a cluster": 0.03, "HSE06-D3(BJ)": -0.1, "rev-vdW-DF2": -0.15, "RPBE": 0.68, "ωB97M-V on a cluster": -0.12}, {"member": "(SH)", "r²SCAN+rVV10": 0.06, "CCSD(T) on a cluster": 0.32, "HSE06-D3(BJ)": 0.2, "rev-vdW-DF2": 0.22, "RPBE": 0.88, "ωB97M-V on a cluster": 0.16}, {"member": "Br", "r²SCAN+rVV10": 0.04, "CCSD(T) on a cluster": 0.42, "HSE06-D3(BJ)": 0.23, "rev-vdW-DF2": 0.2, "RPBE": 1.03, "ωB97M-V on a cluster": 0.25}, {"member": "Cl", "note": "Its own record lists a doubt.", "r²SCAN+rVV10": 0.13, "CCSD(T) on a cluster": 0.53, "HSE06-D3(BJ)": 0.4, "rev-vdW-DF2": 0.26, "RPBE": 1.19, "ωB97M-V on a cluster": 0.34}, {"member": "H", "r²SCAN+rVV10": -0.24, "CCSD(T) on a cluster": 0.13, "HSE06-D3(BJ)": -0.04, "rev-vdW-DF2": -0.16, "RPBE": 0.59, "ωB97M-V on a cluster": -0.03}], "agreement": {"margin": 0.03, "all methods but CCSD(T) on a cluster and RPBE and ωB97M-V on a cluster": {"on_each_member's_sign": {"agree": 8, "disagree": 0}, "on_each_pair's_order": {"agree": 21, "disagree": 1, "too_close_to_tell": 6}}, "all methods": {"on_each_member's_sign": {"agree": 5, "disagree": 3}, "on_each_pair's_order": {"agree": 19, "disagree": 4, "too_close_to_tell": 5}}, "HSE06-D3(BJ) against r²SCAN+rVV10": {"on_each_member's_sign": {"agree": 8, "disagree": 0}, "on_each_pair's_order": {"agree": 23, "disagree": 0, "too_close_to_tell": 5}, "mean_difference": 0.21, "mean_absolute_difference_as_percent_of_the_mean_size": 116.7, "mean_absolute_difference_in_changes_between_members_as_percent_of_their_mean_size": 20.1}, "rev-vdW-DF2 against r²SCAN+rVV10": {"on_each_member's_sign": {"agree": 8, "disagree": 0}, "on_each_pair's_order": {"agree": 22, "disagree": 0, "too_close_to_tell": 6}, "mean_difference": 0.166, "mean_absolute_difference_as_percent_of_the_mean_size": 92.4, "mean_absolute_difference_in_changes_between_members_as_percent_of_their_mean_size": 22.7}, "CCSD(T) on a cluster against r²SCAN+rVV10": {"on_each_member's_sign": {"agree": 5, "disagree": 1, "too_close_to_tell": 2}, "on_each_pair's_order": {"agree": 21, "disagree": 1, "too_close_to_tell": 6}, "mean_difference": 0.325, "mean_absolute_difference_as_percent_of_the_mean_size": 180.6, "mean_absolute_difference_in_changes_between_members_as_percent_of_their_mean_size": 30.8}, "RPBE against r²SCAN+rVV10": {"on_each_member's_sign": {"agree": 5, "disagree": 3}, "on_each_pair's_order": {"agree": 21, "disagree": 2, "too_close_to_tell": 5}, "mean_difference": 0.973, "mean_absolute_difference_as_percent_of_the_mean_size": 540.3, "mean_absolute_difference_in_changes_between_members_as_percent_of_their_mean_size": 41.8}, "ωB97M-V on a cluster against r²SCAN+rVV10": {"on_each_member's_sign": {"agree": 7, "disagree": 0, "too_close_to_tell": 1}, "on_each_pair's_order": {"agree": 23, "disagree": 0, "too_close_to_tell": 5}, "mean_difference": 0.182, "mean_absolute_difference_as_percent_of_the_mean_size": 101.4, "mean_absolute_difference_in_changes_between_members_as_percent_of_their_mean_size": 20.6}}}, {"quantity": "the adsorption energy, in eV", "methods_and_checks": ["Plane-wave PAW DFT on slabs in VASP 6.6.1, with no zero-point terms. A learned potential proposed the structures, r²SCAN+rVV10 converged them, and any other method is a single point on those. Where 17 saddles from the same search were set against experiments, mostly for small molecules on silicon and metals, r²SCAN+rVV10's energy from the gas was off by 0.38 eV on average (70% of their mean size), and too low in 16. Against seven measured activation energies of eliminations from silanes, halodisilanes and germanes in the gas, r²SCAN+rVV10 with zero-point terms was off by 0.18 eV on average (8%), and missed our mark on the changes between like reactions (0.28 eV off, or about 100% of their mean size). On those molecules ωB97M-V (7%) and CCSD(T) (5%) met our marks. The highest step of one atom's removal didn't predict the measured activation energies of eight whole etches of Si and SiO₂, and missed our mark. Three of those, all by halogens or their atoms, had a stage for which no path to a stable product was found, and the other five were off by 0.8 eV on average (about 80%). These checks, and any counts of repeated searches, are from calculations in our DFT code, another code. The quickest 26 of 28 steps that were searched afresh in both codes had the same sort of outcome, though in one a search found only a part of the path. Their r²SCAN+rVV10 barriers and other energies differed by a mean 0.018 eV (under 2%), and by at most 0.05 eV but for two reaction energies (0.13 and 0.28 eV), whose searches probably found different products. The other 2 weren't compared. RPBE has no dispersion term, so can put a state that dispersion binds, as it does a large adsorbed molecule, far too high. The methods' agreement is therefore also counted without it. A value “on a cluster” is a hybrid's on the slab, corrected to the named method on a cluster that is cut from it, and so isn't independent of that hybrid's."], "members": [{"member": "(CF₃)", "note": "Its own record lists a doubt.", "r²SCAN+rVV10": -1.4, "CCSD(T) on a cluster": -1.19, "HSE06-D3(BJ)": -1.32, "rev-vdW-DF2": -1.31, "RPBE": -0.79, "ωB97M-V on a cluster": -1.25}, {"member": "(CH₃)", "r²SCAN+rVV10": -1.42, "CCSD(T) on a cluster": -1.2, "HSE06-D3(BJ)": -1.33, "rev-vdW-DF2": -1.32, "RPBE": -0.76, "ωB97M-V on a cluster": -1.26}, {"member": "(NH₂)", "note": "Its own record lists a doubt. In its adsorbed complex a proton is shared or has passed to a base.", "r²SCAN+rVV10": -1.65, "CCSD(T) on a cluster": -1.41, "HSE06-D3(BJ)": -1.55, "rev-vdW-DF2": -1.53, "RPBE": -0.99, "ωB97M-V on a cluster": -1.47}, {"member": "(OCH₃)", "r²SCAN+rVV10": -1.42, "CCSD(T) on a cluster": -1.26, "HSE06-D3(BJ)": -1.37, "rev-vdW-DF2": -1.33, "RPBE": -0.87, "ωB97M-V on a cluster": -1.32}, {"member": "(SH)", "r²SCAN+rVV10": -1.41, "CCSD(T) on a cluster": -1.19, "HSE06-D3(BJ)": -1.32, "rev-vdW-DF2": -1.32, "RPBE": -0.78, "ωB97M-V on a cluster": -1.25}, {"member": "Br", "r²SCAN+rVV10": -1.4, "CCSD(T) on a cluster": -1.19, "HSE06-D3(BJ)": -1.31, "rev-vdW-DF2": -1.31, "RPBE": -0.76, "ωB97M-V on a cluster": -1.25}, {"member": "Cl", "note": "Its own record lists a doubt.", "r²SCAN+rVV10": -1.41, "CCSD(T) on a cluster": -1.2, "HSE06-D3(BJ)": -1.32, "rev-vdW-DF2": -1.31, "RPBE": -0.79, "ωB97M-V on a cluster": -1.26}, {"member": "H", "r²SCAN+rVV10": -1.36, "CCSD(T) on a cluster": -1.2, "HSE06-D3(BJ)": -1.29, "rev-vdW-DF2": -1.29, "RPBE": -0.79, "ωB97M-V on a cluster": -1.24}], "agreement": {"margin": 0.03, "all methods but CCSD(T) on a cluster and RPBE and ωB97M-V on a cluster": {"on_each_member's_sign": {"agree": 8, "disagree": 0}, "on_each_pair's_order": {"agree": 8, "disagree": 0, "too_close_to_tell": 20}}, "all methods": {"on_each_member's_sign": {"agree": 8, "disagree": 0}, "on_each_pair's_order": {"agree": 8, "disagree": 0, "too_close_to_tell": 20}}, "HSE06-D3(BJ) against r²SCAN+rVV10": {"on_each_member's_sign": {"agree": 8, "disagree": 0}, "on_each_pair's_order": {"agree": 9, "disagree": 0, "too_close_to_tell": 19}, "mean_difference": 0.0825, "mean_absolute_difference_as_percent_of_the_mean_size": 5.8, "mean_absolute_difference_in_changes_between_members_as_percent_of_their_mean_size": 21.9}, "rev-vdW-DF2 against r²SCAN+rVV10": {"on_each_member's_sign": {"agree": 8, "disagree": 0}, "on_each_pair's_order": {"agree": 8, "disagree": 0, "too_close_to_tell": 20}, "mean_difference": 0.0937, "mean_absolute_difference_as_percent_of_the_mean_size": 6.5, "mean_absolute_difference_in_changes_between_members_as_percent_of_their_mean_size": 19.6}, "CCSD(T) on a cluster against r²SCAN+rVV10": {"on_each_member's_sign": {"agree": 8, "disagree": 0}, "on_each_pair's_order": {"agree": 8, "disagree": 0, "too_close_to_tell": 20}, "mean_difference": 0.204, "mean_absolute_difference_as_percent_of_the_mean_size": 14.2, "mean_absolute_difference_in_changes_between_members_as_percent_of_their_mean_size": 40.6}, "RPBE against r²SCAN+rVV10": {"on_each_member's_sign": {"agree": 8, "disagree": 0}, "on_each_pair's_order": {"agree": 8, "disagree": 0, "too_close_to_tell": 20}, "mean_difference": 0.617, "mean_absolute_difference_as_percent_of_the_mean_size": 43.1, "mean_absolute_difference_in_changes_between_members_as_percent_of_their_mean_size": 60.3}, "ωB97M-V on a cluster against r²SCAN+rVV10": {"on_each_member's_sign": {"agree": 8, "disagree": 0}, "on_each_pair's_order": {"agree": 8, "disagree": 0, "too_close_to_tell": 20}, "mean_difference": 0.146, "mean_absolute_difference_as_percent_of_the_mean_size": 10.2, "mean_absolute_difference_in_changes_between_members_as_percent_of_their_mean_size": 36.1}}}, {"quantity": "the reaction energy, in eV", "methods_and_checks": ["Plane-wave PAW DFT on slabs in VASP 6.6.1, with no zero-point terms. A learned potential proposed the structures, r²SCAN+rVV10 converged them, and any other method is a single point on those. Where 17 saddles from the same search were set against experiments, mostly for small molecules on silicon and metals, r²SCAN+rVV10's energy from the gas was off by 0.38 eV on average (70% of their mean size), and too low in 16. Against seven measured activation energies of eliminations from silanes, halodisilanes and germanes in the gas, r²SCAN+rVV10 with zero-point terms was off by 0.18 eV on average (8%), and missed our mark on the changes between like reactions (0.28 eV off, or about 100% of their mean size). On those molecules ωB97M-V (7%) and CCSD(T) (5%) met our marks. The highest step of one atom's removal didn't predict the measured activation energies of eight whole etches of Si and SiO₂, and missed our mark. Three of those, all by halogens or their atoms, had a stage for which no path to a stable product was found, and the other five were off by 0.8 eV on average (about 80%). These checks, and any counts of repeated searches, are from calculations in our DFT code, another code. The quickest 26 of 28 steps that were searched afresh in both codes had the same sort of outcome, though in one a search found only a part of the path. Their r²SCAN+rVV10 barriers and other energies differed by a mean 0.018 eV (under 2%), and by at most 0.05 eV but for two reaction energies (0.13 and 0.28 eV), whose searches probably found different products. The other 2 weren't compared. RPBE has no dispersion term, so can put a state that dispersion binds, as it does a large adsorbed molecule, far too high. The methods' agreement is therefore also counted without it. A value “on a cluster” is a hybrid's on the slab, corrected to the named method on a cluster that is cut from it, and so isn't independent of that hybrid's."], "members": [{"member": "(CF₃)", "note": "Its own record lists a doubt. It's to the lowest product found, which is at another bond or site than the path. The path's own is +0.79 eV in r²SCAN+rVV10.", "r²SCAN+rVV10": -0.48, "HSE06-D3(BJ)": -0.32, "rev-vdW-DF2": -0.39, "RPBE": -0.11}, {"member": "(CH₃)", "note": "It's to the lowest product found, which is at another bond or site than the path. The path's own is +0.53 eV in r²SCAN+rVV10.", "r²SCAN+rVV10": -0.48, "HSE06-D3(BJ)": -0.34, "rev-vdW-DF2": -0.38, "RPBE": -0.06}, {"member": "(NH₂)", "note": "Its own record lists a doubt. In its adsorbed complex a proton is shared or has passed to a base. It's to the lowest product found, which is at another bond or site than the path. The path's own is +0.16 eV in r²SCAN+rVV10. ", "r²SCAN+rVV10": -0.57, "HSE06-D3(BJ)": -0.42, "rev-vdW-DF2": -0.46, "RPBE": -0.15}, {"member": "(OCH₃)", "note": "It's to the lowest product found, which is at another bond or site than the path. The path's own is +0.23 eV in r²SCAN+rVV10.", "r²SCAN+rVV10": -0.51, "HSE06-D3(BJ)": -0.38, "rev-vdW-DF2": -0.42, "RPBE": -0.08}, {"member": "(SH)", "note": "It's to the lowest product found, which is at another bond or site than the path. The path's own is +0.41 eV in r²SCAN+rVV10.", "r²SCAN+rVV10": -0.49, "HSE06-D3(BJ)": -0.33, "rev-vdW-DF2": -0.38, "RPBE": -0.08}, {"member": "Br", "note": "It's to the lowest product found, which is at another bond or site than the path. The path's own is +0.58 eV in r²SCAN+rVV10.", "r²SCAN+rVV10": -0.45, "HSE06-D3(BJ)": -0.3, "rev-vdW-DF2": -0.36, "RPBE": 0.0}, {"member": "Cl", "note": "Its own record lists a doubt. It's to the lowest product found, which is at another bond or site than the path. The path's own is +0.18 eV in r²SCAN+rVV10.", "r²SCAN+rVV10": -0.45, "HSE06-D3(BJ)": -0.3, "rev-vdW-DF2": -0.36, "RPBE": -0.01}, {"member": "H", "note": "It's to the lowest product found, which is at another bond or site than the path. The path's own is -0.02 eV in r²SCAN+rVV10.", "r²SCAN+rVV10": -0.51, "HSE06-D3(BJ)": -0.38, "rev-vdW-DF2": -0.42, "RPBE": -0.14}], "agreement": {"margin": 0.03, "all methods but RPBE": {"on_each_member's_sign": {"agree": 8, "disagree": 0}, "on_each_pair's_order": {"agree": 11, "disagree": 0, "too_close_to_tell": 17}}, "all methods": {"on_each_member's_sign": {"agree": 6, "disagree": 0, "too_close_to_tell": 2}, "on_each_pair's_order": {"agree": 10, "disagree": 0, "too_close_to_tell": 18}}, "HSE06-D3(BJ) against r²SCAN+rVV10": {"on_each_member's_sign": {"agree": 8, "disagree": 0}, "on_each_pair's_order": {"agree": 11, "disagree": 0, "too_close_to_tell": 17}, "mean_difference": 0.146, "mean_absolute_difference_as_percent_of_the_mean_size": 29.7, "mean_absolute_difference_in_changes_between_members_as_percent_of_their_mean_size": 31.5}, "rev-vdW-DF2 against r²SCAN+rVV10": {"on_each_member's_sign": {"agree": 8, "disagree": 0}, "on_each_pair's_order": {"agree": 11, "disagree": 0, "too_close_to_tell": 17}, "mean_difference": 0.0963, "mean_absolute_difference_as_percent_of_the_mean_size": 19.5, "mean_absolute_difference_in_changes_between_members_as_percent_of_their_mean_size": 21.8}, "RPBE against r²SCAN+rVV10": {"on_each_member's_sign": {"agree": 6, "disagree": 0, "too_close_to_tell": 2}, "on_each_pair's_order": {"agree": 12, "disagree": 0, "too_close_to_tell": 16}, "mean_difference": 0.414, "mean_absolute_difference_as_percent_of_the_mean_size": 84.0, "mean_absolute_difference_in_changes_between_members_as_percent_of_their_mean_size": 78.2}}}]}